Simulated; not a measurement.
{"series": "desorption of a radical, as the reaction changes (crystal: GaP; face: (110); cover of the other sites: none; other atom's group: CH₃; at a surface P atom)", "what_changes": "the reaction", "about": "These values are gathered from the members' own records, and the series may have further members that aren't given here. A pair of members is compared in the methods that have both. The methods disagree on it if two put it in opposite orders, each by more than any stated margin, and it's otherwise too close to tell if one is within that margin. Signs are counted likewise. A percentage is null where the mean size is within the margin. Agreement between methods doesn't show that they're right.", "quantities": [{"quantity": "the desorption energy, in eV", "methods_and_checks": ["Plane-wave PAW DFT on slabs in the DFT code, with no zero-point terms. A learned potential proposed the structures, r²SCAN+rVV10 converged them, and any other method is a single point on those. Too few measurements were found to check this sort of step. Against the measured barrier to methyl's desorption from GaAs(001), whose face and coverage needn't be ours, r²SCAN+rVV10 was 0.37 eV too low (19% of its size). On the same structures the error was 0.26 eV (13%) in HSE06-D3(BJ), 0.36 eV (18%) in rev-vdW-DF2, 0.74 eV (38%) in RPBE. RPBE has no dispersion term, so can put a state that dispersion binds, as it does a large adsorbed molecule, far too high. The methods' agreement is therefore also counted without it."], "members": [{"member": "Al(CH₃)₂* → AlCH₃* + CH₃(g)", "r²SCAN+rVV10": 2.59, "HSE06-D3(BJ)": 2.78, "rev-vdW-DF2": 2.64, "RPBE": 1.95}, {"member": "Ga(CH₃)₂* → GaCH₃* + CH₃(g)", "r²SCAN+rVV10": 2.61, "HSE06-D3(BJ)": 2.82, "rev-vdW-DF2": 2.6, "RPBE": 1.96}, {"member": "In(CH₃)₂* → InCH₃* + CH₃(g)", "r²SCAN+rVV10": 2.11, "HSE06-D3(BJ)": 2.35, "rev-vdW-DF2": 2.16, "RPBE": 1.61}], "agreement": {"margin": 0.03, "all methods but RPBE": {"on_each_member's_sign": {"agree": 3, "disagree": 0}, "on_each_pair's_order": {"agree": 2, "disagree": 1}}, "all methods": {"on_each_member's_sign": {"agree": 3, "disagree": 0}, "on_each_pair's_order": {"agree": 2, "disagree": 1}}, "HSE06-D3(BJ) against r²SCAN+rVV10": {"on_each_member's_sign": {"agree": 3, "disagree": 0}, "on_each_pair's_order": {"agree": 2, "disagree": 0, "too_close_to_tell": 1}, "mean_difference": 0.213, "mean_absolute_difference_as_percent_of_the_mean_size": 8.8, "mean_absolute_difference_in_changes_between_members_as_percent_of_their_mean_size": 10.0}, "rev-vdW-DF2 against r²SCAN+rVV10": {"on_each_member's_sign": {"agree": 3, "disagree": 0}, "on_each_pair's_order": {"agree": 2, "disagree": 0, "too_close_to_tell": 1}, "mean_difference": 0.03, "mean_absolute_difference_as_percent_of_the_mean_size": 1.5, "mean_absolute_difference_in_changes_between_members_as_percent_of_their_mean_size": 12.0}, "RPBE against r²SCAN+rVV10": {"on_each_member's_sign": {"agree": 3, "disagree": 0}, "on_each_pair's_order": {"agree": 2, "disagree": 0, "too_close_to_tell": 1}, "mean_difference": -0.597, "mean_absolute_difference_as_percent_of_the_mean_size": 24.5, "mean_absolute_difference_in_changes_between_members_as_percent_of_their_mean_size": 30.0}}}]}